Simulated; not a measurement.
{"formula": "AgS2", "space_group": "P2/c", "property": "orbital make-up of the electronic states", "method": {"name": "r²SCAN, with Löwdin's projections of the states", "program": "our DFT code", "known_error": "In our tests on 61 crystals, our DFT code and VASP agreed within 0.05 eV on a centre and 1 point on a share nine times in ten, but another choice of orbitals often changes a share by 10 to 60% of itself, and typically moves a centre by 0.1 eV, or by 0.3 for an early metal's d and 0.7 for a metal's p."}, "notes": ["Our DFT code projects the states on free atoms' orbitals, made orthogonal by Löwdin's method, and our own script averages over energy, so counts and shares are approximate.", "A shell's centre is the mean energy of the middle 80% of its filled states, over all its element's atoms, and its marks are the means around their 10% and 90% points. Its count includes its share of the bonds, so a formally empty shell has one too.", "Energies are from the Fermi level, and states are counted down to −12 eV, or −17 for S 3p. A shell may have gaps between its marks, so its centre is a mean and needn't be a level. Weight in a distant band can pull a mark far out, and the centre too.", "Densities of states are of both spins, and are converged to about 5%, except beside narrow peaks and in dips. Those at the Fermi level are averaged over about 0.1 eV, so beside a steep edge they take in its tail.", "The rest of the states lies in shells that aren't named, such as most elements' outer s, or in no orbital, as between the atoms. Most metals' empty p shells aren't projected on, so their neighbours' counts and shares take in part of that weight.", "The remaining notes are on the crystal's structure and ground state.", "r²SCAN puts Cu's and Ag's filled d levels too high, so such a compound's gap is typically 0.6 to 1.1 eV too narrow, and can close."], "caution": "The crystal's structure or ground state is in some doubt; see the notes after the results.", "structure": {"cell": {"a": 8.118, "b": 4.154, "c": 8.753, "beta": 121.64}, "sites": [["Ag", "2a", 0, 0, 0], ["Ag", "2f", 0.5, 0.4947, 0.25], ["S", "4g", 0.2095, 0.3507, 0.4524], ["S", "4g", 0.284, 0.0882, 0.3006]], "relaxed_in": "r²SCAN", "starting_structure": "a calculated one from the Alexandria database"}, "values": {"filled_shells": {"Ag 4d": {"electrons_per_atom": 9.7, "centre_eV": -4.37, "lower_mark_eV": -6.1, "upper_mark_eV": -2.7}, "S 3p": {"electrons_per_atom": 4.4, "centre_eV": -3.89, "lower_mark_eV": -7.5, "upper_mark_eV": -0.9}}, "states_at_the_fermi_level_per_eV_per_atom": 0.15, "mean_states_per_eV_per_atom_in_ranges_from_the_fermi_level": {"−1.5 to 0 eV": 0.52, "−0.3 to 0 eV": 0.11, "0 to 0.3 eV": 0.34, "0 to 1.5 eV": 0.22}, "shares_at_the_fermi_level_percent": {"S 3p": 75, "Ag 4d": 18, "the rest": 7}, "states_at_the_fermi_level_per_eV_per_atom_of_its_element": {"Ag 4d": 0.078, "S 3p": 0.17}}, "ground_state": {"method": "r²SCAN", "program": "our DFT code", "energy_above_hull_meV_per_atom": 72, "magnetic_order": "none"}, "notes_on_the_results": {"notes": ["Within 1.5 eV of the Fermi level the density of states, per eV and atom and averaged over about 0.1 eV, is highest (0.95) at −0.90 eV. It stays above half of that from −1.28 to −0.53 eV. Within 1.5 eV of the Fermi level it is lowest (0.000) at +1.45 eV.", "The remaining notes are on the crystal's structure and ground state.", "The crystal lies 72 meV per atom above another structure of this formula, one built by analogy in space group Pa-3."]}, "run_times": {"this_property": ["Our DFT code, r²SCAN single point with density of states (12 atoms, 225 k-points, 1,296-point k-mesh for the density of states): 50 s on 16 vCPUs (Intel Xeon)."]}}